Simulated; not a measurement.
{"formula": "AuS2O6F2", "space_group": "P-1", "property": "effective masses", "method": {"name": "r²SCAN+rVV10 without spin–orbit coupling or phonons, as the bare bands' conductivity masses, averaged over each edge's carriers at 300 K", "program": "The DFT code and BoltzTraP2 26.3.1", "known_error": "We have no test on magnets or on bands as narrow as its electrons' and holes', whose masses depend strongly on the functional, and whose real carriers often hop as small polarons."}, "notes": ["A carrier's mass is the harmonic mean over directions.", "The distance to the next band is the least at one k-point, among the states within 0.1 eV of the edge.", "Spin–orbit coupling on its heavy atoms can change the masses markedly.", "The moments are held in their order, which a real crystal may have lost at 300 K. Another order, even of nearly the same energy, can halve or double a heavy mass.", "Values are capped at 50 mₑ. A heavier mass is only rough, and the interpolation's noise can make it far too light.", "The remaining notes are on the crystal's structure and ground state.", "Without a U, the gap in r²SCAN+rVV10 of a compound with moments on an open d shell can be several times too narrow.", "r²SCAN+rVV10 can choose the wrong magnetic order, or give one to a crystal that really has none."], "caution": "Some of these results are doubtful; see the notes after them.", "values": {"electron_mass_mₑ": 13, "electron_masses_by_direction_mₑ": {"at 9° from a": 4.8, "at 13° from the normal to the ac plane": 45, "at 10° from c": "over 50"}, "electron_density_of_states_mass_mₑ": 12, "effective_density_of_conduction_states_at_300_K_per_cm3": 9.9e+20, "distance_to_the_next_conduction_band_of_its_spin_eV": 2.48, "hole_mass_mₑ": 21, "hole_masses_by_direction_mₑ": {"at 2° from [1−10]": 7.2, "at 14° from the normal to the ab plane": "over 50", "at 15° from [110]": "over 50"}, "hole_density_of_states_mass_mₑ": 18, "effective_density_of_valence_states_at_300_K_per_cm3": 2e+21, "distance_to_the_next_valence_band_of_its_spin_eV": 0.78}, "structure": {"cell": {"a": 4.863, "b": 5.053, "c": 6.986, "alpha": 91.05, "beta": 96.29, "gamma": 114}, "sites": [["Au", "1a", 0, 0, 0], ["S", "2i", 0.3306, 0.6906, 0.7497], ["O", "2i", 0.0537, 0.6778, 0.8229], ["O", "2i", 0.3677, 0.4255, 0.7577], ["O", "2i", 0.4033, 0.0407, 0.1828], ["F", "2i", 0.2728, 0.7379, 0.5319]], "relaxed_in": "r²SCAN+rVV10", "starting_structure": "a calculated one from the Alexandria database"}, "ground_state": {"method": "r²SCAN+rVV10", "program": "dft", "energy_above_hull_meV_per_atom": 34, "magnetic_order": "antiferromagnetic"}, "notes_on_the_results": {"notes": ["Electrons: 4.77 mₑ at 9° from a, 45.2 at 13° from the normal to the ac plane and 180 at 10° from c, with a harmonic mean of 12.6. Their density-of-states mass, with all bands and valleys, is 11.6 mₑ. At the edge's own wavevector, the next band of its spin lies 3.17 eV higher. Among the states within 0.1 eV of the edge, that vertical distance falls to about 2.48 eV.", "Holes: 7.22 mₑ at 2° from [1−10], 170 at 14° from the normal to the ab plane and 1100 at 15° from [110], with a harmonic mean of 20.7. Their density-of-states mass, with all bands and valleys, is 18.4 mₑ. At the edge's own wavevector, the next band of its spin lies 1.10 eV lower. Among the states within 0.1 eV of the edge, that vertical distance falls to about 0.78 eV.", "The gap of these bands, 1.21 eV, is well under HSE06's, 2.59, so their edges may be other states than the real ones, or have other shapes.", "The magnetic cell is twice as large as the crystal's primitive cell. That folds the bands, so the next band can be the same one, brought from another wavevector.", "The remaining notes are on the crystal's structure and ground state.", "The crystal's relaxation began in space group P-3 with 11 atoms in the primitive cell, and didn't keep that symmetry.", "Against the structure on which the magnetic orders were first compared, the lowest one's relaxation strains the crystal by up to 9.7% and shifts atoms by up to 0.58 Å."]}, "run_times": {"this_property": ["r²SCAN+rVV10 single point with band energies, 4 runs (22 atoms, 144 k-points, spin-polarised): from 38 s (bands at 91 k-points) to 58 s (bands at 320 k-points) on 16 vCPUs (AMD EPYC), summing to 3.1 min.", "BoltzTraP2, band interpolation and Boltzmann transport (22 atoms, 4 bands, 326 irreducible k-points): 4 s on 4 vCPUs (AMD EPYC).", "Together these used 50 vCPU-minutes."]}}